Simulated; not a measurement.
{"formula": "RuRhP", "space_group": "F-43m", "property": "band gap", "method": {"name": "HSE06, without phonons or spin–orbit coupling", "program": "dft", "known_error": "In our tests HSE06 closed several narrow gaps, of up to 0.3 eV, and an optical one of 0.75 eV. A zero can also be false where the real crystal has a lower symmetry."}, "values": {"band_gap_eV": 0.0}, "structure": {"cell": {"a": 5.51}, "sites": [["Ru", "4a", 0, 0, 0], ["Rh", "4b", 0.5, 0.5, 0.5], ["P", "4c", 0.25, 0.25, 0.25]], "relaxed_in": "r²SCAN", "starting_structure": "a calculated one from the Alexandria database"}, "ground_state": {"method": "r²SCAN", "program": "dft", "energy_above_hull_meV_per_atom": 49, "band_gap_eV": 0.0, "magnetic_order": "none"}, "run_times": {"this_property": ["HSE06 single point with band energies (3 atoms, 7×7×7 k-mesh, bands at 3 k-points): 13 s on 16 vCPUs (AMD EPYC)."]}}